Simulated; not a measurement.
{"material": "amorphous InGaZnO₄", "defect": "interstitial Al", "method": "These results are calculated by density functional theory, in the hybrid HSE06 unless a key names another functional. The film is modelled by 6 periodic cells, with no surface, which were chosen from 8 for a low energy and a wide gap. First the learned potential PET-MAD-S 1.6 quenched them from the melt at about 60 K/ps, with springs to keep hot anions from pairing. r²SCAN then aged each by keeping whichever of over 100 local disturbances lowered it, and r²SCAN+rVV10 relaxed it to zero stress. Plain r²SCAN then relaxed its atoms once more. Each site is a random hollow of a cell. The film only relaxes about the defect, and isn't melted or annealed with it, so an impurity that was there during growth may be bonded otherwise. The search can move the defect by a bond or more, and to another place at each charge. Our plane-wave PAW DFT code relaxed each charge at fixed volume and spin, first in r²SCAN (500 eV) from distorted starts and from the neighbouring charges' structures, and then in HSE06 (450 eV) from the best of those, at the k-point (¼, ¼, ¼), with Γ too for the band edges. Spin–orbit coupling and zero-point motion are left out. Charged cells have Kumagai and Oba's correction, and vertical levels that of Gake et al., both in our own code, with the film's dielectric constants from perturbation theory in r²SCAN, at Γ in one to three of its cells. A carrier that is trapped away from the defect gets a point charge of its own, even in a neutral cell. With a distant carrier the correction is rough, and can be off by more than the error stated below.", "known_error": "In our tests, mostly on vacancies, H and main-group guests in oxides and nitrides, a site's thermodynamic level in HSE06 moved by 0.05 eV in VASP at the same structures (root mean square), by 0.2 in a cell four times as large, and by 0.2 with 60% more starts, which moved a mean of six sites by 0.1. Most hardly moved, and a few by 1 eV or more. Those starts moved HSE06's vertical levels by 0.4 eV, and formation energies in both HSE06 and r²SCAN by 0.2, apart from two sites in Si₃N₄. Where we compared them, HSE06's gaps of such cells lay from about 1.5 eV under measured ones (SiO₂ and AlN) to about 1 over (Nb₂O₅), so whether a level near an edge is in a real film's gap isn't settled.", "check_against_measurements": "In HSE06, eleven vertical levels in amorphous oxides were 0.9 eV from measured absorption, photoemission and detrapping energies (root mean square), which misses our bar of 0.6, though an absorption also has the attraction that these leave out. The error in a change was 1.2 eV, against 2.1 for predicting none. HSE06's thermodynamic levels in two silicate glasses failed against redox potentials in melts: under 80% of pairs were in order, and changes were worse than predicting none. A melt compensates each charge and these cells don't, and the errors follow the defect's charge, by about 1 eV for each unit.", "definitions": "A level is the Fermi level at which two relaxed charges are equal in energy, whatever barrier lies between them. A vertical level keeps the atoms of its first charge, and has no attraction between electron and hole. Each method's edges are its own highest filled and lowest empty levels of the same cell with nothing added. They can be tail states, and they and the film's own traps can lie on the miscoordinated atoms that a fast quench leaves. U is the level at which a charge gains an electron less that at which it loses one. It is given only at sites where every carrier is on or beside the defect, and the spin on the Al changes in both steps with no bond between anions made or broken, so its mean needn't be the difference of the mean levels. A carrier counts as spread if under about half of it lies in a sphere of 15 atoms' volume. So small a cell can't hold a shallow, hydrogen-like state. A state with no unpaired electron is spin-restricted. Each method has its own state of each charge, which is the lowest that it found, except that one with a spread carrier has to be 0.7 eV lower to count, and one with a carrier trapped elsewhere 0.5 eV. Charges that weren't tried can be lower, as the film itself can trap further carriers. A bond is any contact within 0.45 Å of the covalent radii's sum that no third atom bridges at over 80°. But two cations, or two anions, that have two N or O neighbours in common count as bonded only if they share a filled orbital near the gap. Formation energies have the Fermi level at the method's own valence edge, and exchange atoms with fcc Al. They leave out what the glass itself gained, where undoing the defect shows a gain. If the Al held all the change, its formal valence would be the charge. An atom's spin or share is that in its Voronoi cell. Where a state lists contacts between the film's cations, two that have an N or O neighbour in common appear only if they share a filled orbital near the gap. A real bond can be missing from that list.", "charges_tried": ["+3", "+2", "+1"], "site": "1 of 6", "place_angstrom": [0.08, 7.16, 1.11], "the_host_cells_atoms_by_number_of_bonds_in_r2scan": {"Ga": {"4": 6, "5": 8, "6": 1}, "In": {"5": 6, "6": 9}, "O": {"2": 1, "3": 20, "4": 38, "5": 1}, "Zn": {"4": 11, "5": 3, "6": 1}}, "structure_before_relaxing_made_from_the_r2scan_host": {"lattice_angstrom": [[10.942, -0.154, -0.306], [-0.154, 10.827, 0.158], [-0.302, 0.157, 10.75]], "positions_angstrom": {"Ga1": [3.92, 10.62, 8.98], "Ga2": [4.67, 2.75, 1.48], "Ga3": [8.18, 0.43, 5.32], "Ga4": [5.01, 9.77, 6.33], "Ga5": [0.41, 10.18, 9.8], "Ga6": [4.98, 7.7, 8.51], "Ga7": [7.88, 6.59, 10.1], "Ga8": [2.89, 10.76, 1.01], "Ga9": [5.82, 5.01, 3.67], "Ga10": [0.45, 5.38, 10.34], "Ga11": [8.26, 3.6, 6.56], "Ga12": [8.92, 6.56, 2.73], "Ga13": [6.26, 7.88, 3.9], "Ga14": [7.44, 6.81, 6.64], "Ga15": [8.37, 9.06, 1.46], "In16": [-0.2, 1.94, 5.29], "In17": [5.55, 2.37, 5.08], "In18": [5.66, 10.84, 2.97], "In19": [5.35, 5.43, 0.11], "In20": [1.69, 7.91, 7.05], "In21": [1.86, 0.28, 6.72], "In22": [2.35, 1.67, 3.27], "In23": [3.07, 6.03, 2.58], "In24": [0.12, 4.09, 2.6], "In25": [2.75, 7.51, -0.29], "In26": [2.45, 4.02, 5.53], "In27": [0.57, 8.9, 2.4], "In28": [7.82, 9.44, 8.82], "In29": [8.68, 3.73, 10.2], "In30": [10.15, 1.23, 0.97], "O31": [9.84, 9.07, 9.24], "O32": [10.08, 5.34, 3.38], "O33": [4.79, 6.64, 4.02], "O34": [7.09, 9.92, 10.76], "O35": [3.82, 6.34, 9.24], "O36": [3.52, 3.52, 7.54], "O37": [9.29, 3.31, 8.1], "O38": [1.39, 9.42, 11.23], "O39": [9.79, 8.13, 3.26], "O40": [4.58, 4.26, 5.17], "O41": [9.6, 5.67, 9.81], "O42": [1.33, 4.12, 9.21], "O43": [6.87, 3.57, 4.03], "O44": [8.33, 0.29, 7.45], "O45": [0.33, 1.56, 7.42], "O46": [2.93, 1.9, 1.26], "O47": [1.66, 6.07, 0.93], "O48": [4.3, 7.04, 1.15], "O49": [4.81, 9.42, 4.46], "O50": [6.53, 3.07, 7.01], "O51": [3.78, 11.0, 7.17], "O52": [2.11, 4.25, 3.4], "O53": [8.77, 2.26, 5.42], "O54": [2.21, -0.34, 2.62], "O55": [9.93, 10.03, 1.48], "O56": [2.04, 1.89, 5.3], "O57": [8.43, 5.36, 6.09], "O58": [6.29, 0.52, 5.81], "O59": [7.02, 4.96, 10.36], "O60": [2.82, 0.84, 9.75], "O61": [5.72, 6.28, 7.21], "O62": [6.14, 7.41, 10.08], "O63": [4.22, 3.69, 10.53], "O64": [6.76, 8.94, 2.45], "O65": [2.45, 5.96, 6.43], "O66": [1.06, 6.87, 9.0], "O67": [7.18, 8.17, 5.47], "O68": [4.83, 4.52, 2.15], "O69": [5.95, 9.24, 7.88], "O70": [6.26, 1.79, 1.43], "O71": [7.18, 6.3, 3.23], "O72": [4.48, 1.68, 3.42], "O73": [1.47, 9.47, 5.53], "O74": [0.13, 1.08, 10.25], "O75": [8.47, 7.42, 11.72], "O76": [7.66, 0.65, 3.5], "O77": [-0.36, 7.47, 6.56], "O78": [9.75, 10.63, 5.23], "O79": [3.97, 8.96, 9.68], "O80": [1.44, 9.65, 8.36], "O81": [11.18, 1.84, 2.84], "O82": [5.44, 1.08, 9.13], "O83": [4.58, 10.18, 1.33], "O84": [0.31, 4.06, 5.92], "O85": [2.0, 7.68, 3.3], "O86": [8.15, 7.33, 8.29], "O87": [9.11, 3.06, 1.6], "O88": [3.84, 8.24, 6.88], "O89": [8.72, 1.49, -0.64], "O90": [0.32, 3.55, 0.58], "Zn91": [0.23, 3.51, 7.78], "Zn92": [1.79, 2.4, -0.31], "Zn93": [9.68, 1.3, 8.42], "Zn94": [5.19, 4.44, 7.19], "Zn95": [7.72, 2.47, 2.73], "Zn96": [6.65, 0.99, 10.67], "Zn97": [2.66, 5.19, 8.29], "Zn98": [6.65, 1.21, 7.69], "Zn99": [10.31, 8.85, 5.02], "Zn100": [5.57, 8.6, 0.63], "Zn101": [10.29, 5.62, 5.32], "Zn102": [4.0, 2.49, 9.1], "Zn103": [2.89, 9.17, 4.14], "Zn104": [4.2, 6.64, 5.83], "Zn105": [10.15, 7.34, 8.29], "Al106": [0.08, 7.16, 1.11]}}, "gap_in_hse06_ev": 2.77, "gap_in_r2scan_ev": 1.57, "levels": [{"charges": "+3/+2", "above_valence_edge_in_hse06_ev": 2.67, "below_conduction_edge_in_hse06_ev": 0.1, "above_valence_edge_in_r2scan_ev": 1.72, "notes_on_hse06": ["Here a carrier lies mainly on the film's atoms beyond the defect's first neighbours at charge +2, in a trap that the film has anyway or that the defect made."]}, {"charges": "+2/+1", "above_valence_edge_in_hse06_ev": 2.06, "below_conduction_edge_in_hse06_ev": 0.71, "above_valence_edge_in_r2scan_ev": 1.19, "notes_on_hse06": ["Here a carrier lies mainly on the film's atoms beyond the defect's first neighbours at charge +2 and +1, in a trap that the film has anyway or that the defect made."]}, {"charges": "+3/+1", "above_valence_edge_in_hse06_ev": 2.37, "below_conduction_edge_in_hse06_ev": 0.4, "above_valence_edge_in_r2scan_ev": 1.46, "notes_on_hse06": ["Here a carrier lies mainly on the film's atoms beyond the defect's first neighbours at charge +1, in a trap that the film has anyway or that the defect made."]}], "states_in_hse06": [{"charge": "+3", "unpaired_electrons": 0, "lowest_of_the_charges_tried_at_fermi_levels": "below 2.37 eV", "formation_energy_in_r2scan_ev": -6.83, "correction_included_in_hse06_ev": 1.69, "bonds_of_the_added_Al": "O at 1.76, O at 1.77, O at 1.78, O at 1.79 Å", "unpaired_electrons_tried_in_either_method": [0], "starts": {"HSE06": 1, "r²SCAN": 7}, "largest_force_ev_per_angstrom": 0.029, "relaxed_positions_of_atoms_that_moved_over_0.15_angstrom": {"Ga1": [4.28, 10.42, 9.02], "Ga2": [4.52, 2.63, 1.63], "Ga3": [8.18, 0.22, 4.93], "Ga4": [5.29, 9.68, 6.34], "Ga5": [0.42, 10.35, 9.78], "Ga6": [4.85, 7.59, 8.3], "Ga7": [7.6, 6.24, 10.24], "Ga8": [3.11, 10.72, 0.74], "Ga9": [5.78, 4.79, 3.67], "Ga10": [0.22, 5.42, 10.36], "Ga11": [8.19, 3.57, 6.06], "Ga12": [8.44, 6.25, 2.72], "Ga13": [5.85, 7.97, 3.99], "Ga14": [7.57, 6.94, 6.54], "Ga15": [8.25, 9.55, 2.09], "In17": [4.99, 2.54, 5.58], "In18": [5.43, 10.84, 2.97], "In19": [5.07, 5.19, 0.16], "In20": [1.86, 7.85, 7.23], "In21": [2.2, 0.53, 6.85], "In22": [2.57, 1.13, 3.5], "In23": [2.66, 6.5, 2.59], "In24": [0.01, 4.1, 2.85], "In26": [2.33, 4.24, 5.25], "In27": [0.07, 8.48, 1.6], "In28": [7.69, 9.32, 9.26], "In29": [8.31, 3.73, 11.02], "In30": [10.34, 1.19, 1.09], "O31": [9.97, 8.86, 9.92], "O32": [9.91, 5.48, 3.41], "O33": [4.1, 7.17, 3.95], "O34": [7.37, 10.1, 11.13], "O36": [4.13, 3.55, 7.64], "O37": [9.25, 3.24, 7.64], "O38": [1.45, 9.58, 11.13], "O39": [9.07, 7.86, 2.12], "O40": [4.5, 4.59, 5.01], "O41": [9.36, 6.07, 9.65], "O43": [6.85, 3.47, 4.32], "O44": [8.67, 0.02, 7.92], "O45": [0.54, 1.67, 7.19], "O46": [2.83, 1.68, 1.31], "O47": [1.24, 6.54, 0.85], "O48": [4.12, 6.96, 1.05], "O49": [4.85, 9.61, 4.55], "O50": [6.62, 2.98, 6.9], "O51": [4.03, 10.95, 7.18], "O52": [1.95, 4.72, 3.27], "O53": [8.8, 2.03, 5.06], "O54": [3.53, -0.51, 2.4], "O55": [10.11, 10.14, 2.01], "O56": [2.8, 2.2, 5.44], "O57": [8.53, 5.46, 6.02], "O58": [6.61, 0.36, 5.85], "O59": [6.6, 4.68, 9.82], "O60": [2.84, 0.85, 9.44], "O61": [6.01, 6.32, 7.38], "O62": [6.45, 7.61, 10.08], "O63": [3.84, 3.49, 10.6], "O64": [6.39, 8.88, 2.46], "O65": [2.44, 5.83, 6.63], "O66": [0.75, 7.0, 8.96], "O67": [6.83, 8.31, 5.56], "O68": [4.98, 4.39, 2.08], "O69": [5.79, 9.27, 8.2], "O70": [6.15, 1.67, 1.48], "O71": [6.79, 6.33, 3.58], "O72": [4.58, 1.84, 3.52], "O73": [1.75, 10.39, 5.06], "O75": [7.7, 5.51, 11.93], "O76": [7.76, 0.17, 3.13], "O77": [0.15, 7.74, 6.05], "O78": [9.73, 10.33, 5.17], "O79": [3.21, 8.76, 8.85], "O80": [0.69, 9.81, 8.03], "O81": [11.57, 1.85, 2.99], "O82": [5.75, 1.06, 9.04], "O83": [4.71, 9.95, 0.15], "O84": [0.27, 4.07, 5.68], "O85": [1.36, 8.13, 3.23], "O86": [8.73, 7.98, 7.71], "O87": [9.2, 2.69, 2.11], "O88": [3.99, 8.08, 6.61], "O89": [8.77, 1.69, -0.4], "O90": [-0.15, 3.95, 0.73], "Zn91": [0.18, 3.62, 7.63], "Zn92": [2.09, 2.39, -0.44], "Zn93": [9.54, 1.64, 8.66], "Zn94": [5.88, 4.45, 7.97], "Zn95": [7.62, 2.27, 3.06], "Zn97": [2.84, 4.85, 8.3], "Zn98": [7.02, 1.17, 7.59], "Zn99": [11.16, 9.0, 4.39], "Zn100": [5.64, 8.36, 0.77], "Zn101": [10.38, 5.82, 5.27], "Zn102": [4.29, 2.33, 9.09], "Zn103": [3.01, 9.03, 4.06], "Zn104": [4.25, 6.35, 5.82], "Zn105": [9.79, 9.68, 6.97], "Al106": [-0.6, 7.46, -1.64]}}, {"charge": "+2", "unpaired_electrons": 1, "carriers": "some trapped elsewhere in the film", "formation_energy_in_r2scan_ev": -5.11, "correction_included_in_hse06_ev": 0.91, "bonds_of_the_added_Al": "O at 1.76, O at 1.77, O at 1.78, O at 1.81 Å", "shortest_new_or_shortened_unbridged_contacts_between_the_films_cations": ["Ga7–In28 at 2.99 Å"], "atoms_with_most_spin": [{"atom": "Ga7", "spin": 0.29, "from_the_added_atom_angstrom": 3.0, "bonds": "O at 1.87, O at 1.90, O at 1.94, O at 2.03, In at 2.99 Å"}, {"atom": "In28", "spin": 0.15, "from_the_added_atom_angstrom": 3.0, "bonds": "O at 2.05, O at 2.10, O at 2.16, O at 2.36, O at 2.37, Ga at 2.99 Å"}, {"atom": "O62", "spin": 0.12, "from_the_added_atom_angstrom": 4.4, "bonds": "Ga at 1.90, Zn at 1.97, Ga at 2.08, In at 2.23 Å"}], "other_minima": [{"uncorrected_energy_over_this_in_hse06_ev": -0.07, "unpaired_electrons": 1, "carriers": "some spread over the cell"}], "unpaired_electrons_tried_in_either_method": [1], "starts": {"HSE06": 3, "r²SCAN": 19}, "largest_force_ev_per_angstrom": 0.031, "relaxed_positions_of_atoms_that_moved_over_0.15_angstrom": {"Ga1": [4.35, 10.44, 9.06], "Ga2": [4.57, 2.68, 1.58], "Ga3": [8.21, 0.24, 4.91], "Ga4": [5.33, 9.63, 6.38], "Ga5": [0.46, 10.37, 9.73], "Ga6": [4.84, 7.58, 8.46], "Ga7": [7.56, 6.43, 10.14], "Ga8": [3.11, 10.77, 0.75], "Ga9": [5.8, 4.82, 3.65], "Ga10": [0.22, 5.36, 10.38], "Ga11": [8.19, 3.56, 6.01], "Ga12": [8.44, 6.33, 2.69], "Ga13": [5.82, 7.99, 3.99], "Ga14": [7.56, 6.92, 6.56], "Ga15": [8.25, 9.61, 2.07], "In16": [-0.11, 1.82, 5.24], "In17": [5.0, 2.59, 5.58], "In18": [5.42, 10.87, 2.97], "In19": [5.09, 5.31, 0.13], "In20": [1.9, 7.85, 7.21], "In21": [2.26, 0.55, 6.85], "In22": [2.58, 1.19, 3.48], "In23": [2.59, 6.56, 2.62], "In24": [-0.02, 4.13, 2.88], "In25": [2.62, 7.53, -0.4], "In26": [2.33, 4.27, 5.22], "In27": [0.05, 8.55, 1.57], "In28": [7.8, 9.27, 9.25], "In29": [8.33, 3.86, 10.92], "In30": [10.36, 1.31, 1.02], "O31": [10.04, 8.84, 9.87], "O32": [9.89, 5.52, 3.4], "O33": [4.06, 7.22, 4.0], "O34": [7.34, 10.05, 11.09], "O35": [3.67, 6.24, 9.24], "O36": [4.17, 3.55, 7.61], "O37": [9.25, 3.22, 7.58], "O38": [1.46, 9.63, 11.12], "O39": [9.12, 7.98, 2.28], "O40": [4.51, 4.63, 4.99], "O41": [9.44, 5.93, 9.56], "O43": [6.87, 3.49, 4.31], "O44": [8.74, 0.0, 7.9], "O45": [0.59, 1.7, 7.16], "O46": [2.87, 1.73, 1.29], "O47": [1.15, 6.55, 0.84], "O48": [3.97, 7.01, 1.11], "O49": [4.85, 9.65, 4.58], "O50": [6.64, 2.96, 6.88], "O51": [4.08, 10.93, 7.2], "O52": [1.93, 4.75, 3.25], "O53": [8.82, 2.04, 5.01], "O54": [3.51, -0.47, 2.41], "O55": [10.09, 10.24, 1.88], "O56": [2.82, 2.23, 5.43], "O57": [8.52, 5.45, 5.99], "O58": [6.68, 0.3, 5.87], "O59": [6.7, 4.73, 9.78], "O60": [2.86, 0.9, 9.42], "O61": [5.99, 6.32, 7.42], "O62": [5.87, 7.3, 10.24], "O63": [3.92, 3.55, 10.57], "O64": [6.36, 8.91, 2.47], "O65": [2.45, 5.82, 6.6], "O66": [0.8, 7.05, 8.9], "O67": [6.77, 8.27, 5.59], "O68": [5.05, 4.43, 2.04], "O69": [5.88, 9.24, 8.27], "O71": [6.79, 6.37, 3.54], "O72": [4.6, 1.89, 3.51], "O73": [1.76, 10.44, 5.05], "O74": [0.15, 1.23, 10.18], "O75": [7.82, 5.68, 11.83], "O76": [7.77, 0.19, 3.11], "O77": [0.19, 7.75, 6.01], "O78": [9.76, 10.34, 5.14], "O79": [3.31, 8.81, 8.97], "O80": [0.77, 9.84, 7.99], "O81": [11.57, 1.88, 2.98], "O82": [5.79, 1.09, 9.03], "O83": [4.76, 10.1, 0.22], "O84": [0.26, 4.09, 5.64], "O85": [1.33, 8.21, 3.21], "O86": [8.85, 7.94, 7.6], "O87": [9.15, 2.79, 2.05], "O88": [4.0, 8.09, 6.7], "O89": [8.78, 1.76, -0.44], "O90": [-0.07, 3.85, 0.75], "Zn91": [0.18, 3.63, 7.6], "Zn92": [2.1, 2.39, -0.48], "Zn93": [9.56, 1.64, 8.63], "Zn94": [5.94, 4.42, 7.99], "Zn95": [7.6, 2.3, 3.0], "Zn97": [2.83, 4.81, 8.26], "Zn98": [7.06, 1.14, 7.58], "Zn99": [11.17, 9.01, 4.36], "Zn100": [5.48, 8.41, 0.83], "Zn101": [10.37, 5.85, 5.26], "Zn102": [4.32, 2.35, 9.09], "Zn103": [3.01, 9.08, 4.08], "Zn104": [4.29, 6.37, 5.87], "Zn105": [9.86, 9.62, 6.93], "Al106": [-0.58, 7.39, -1.66]}}, {"charge": "+1", "unpaired_electrons": 0, "carriers": "some trapped elsewhere in the film", "lowest_of_the_charges_tried_at_fermi_levels": "above 2.37 eV", "formation_energy_in_r2scan_ev": -3.92, "correction_included_in_hse06_ev": 0.39, "bonds_of_the_added_Al": "O at 1.78, O at 1.79, O at 1.80, O at 1.84 Å", "shortest_new_or_shortened_unbridged_contacts_between_the_films_cations": ["Ga7–In28 at 2.64 Å"], "trapped_pairs": [{"what": "a pair of electrons", "mainly_on": [{"atom": "Ga7", "share": 0.28, "from_the_added_atom_angstrom": 2.9, "bonds": "O at 1.88, O at 1.89, O at 2.01, In at 2.64 Å"}, {"atom": "In28", "share": 0.13, "from_the_added_atom_angstrom": 3.0, "bonds": "O at 2.08, O at 2.12, O at 2.22, O at 2.40, O at 2.52, Ga at 2.64 Å"}, {"atom": "O62", "share": 0.11, "from_the_added_atom_angstrom": 4.6, "bonds": "Ga at 1.88, Zn at 1.94, Ga at 2.03, In at 2.15 Å"}]}], "other_minima": [{"uncorrected_energy_over_this_in_hse06_ev": 0.8, "unpaired_electrons": 0, "carriers": "on or beside the defect"}], "unpaired_electrons_tried_in_either_method": [0, 2], "starts": {"HSE06": 2, "r²SCAN": 32}, "largest_force_ev_per_angstrom": 0.042, "relaxed_positions_of_atoms_that_moved_over_0.15_angstrom": {"Ga1": [4.36, 10.46, 9.1], "Ga2": [4.56, 2.7, 1.6], "Ga3": [8.2, 0.25, 4.9], "Ga4": [5.32, 9.66, 6.41], "Ga6": [4.75, 7.62, 8.49], "Ga7": [7.37, 6.7, 10.16], "Ga8": [3.1, 10.77, 0.76], "Ga9": [5.79, 4.84, 3.67], "Ga10": [0.37, 5.19, 10.46], "Ga11": [8.15, 3.55, 5.94], "Ga12": [8.43, 6.36, 2.66], "Ga13": [5.83, 8.02, 4.01], "Ga15": [8.24, 9.67, 2.07], "In16": [-0.12, 1.81, 5.29], "In17": [4.96, 2.57, 5.6], "In18": [5.42, 10.9, 2.96], "In19": [5.02, 5.33, 0.15], "In20": [1.81, 7.83, 7.21], "In21": [2.25, 0.54, 6.88], "In22": [2.55, 1.19, 3.49], "In23": [2.54, 6.57, 2.66], "In24": [0.0, 4.09, 2.88], "In25": [2.55, 7.51, -0.4], "In26": [2.33, 4.26, 5.25], "In27": [0.03, 8.62, 1.59], "In28": [7.79, 9.17, 9.33], "In29": [8.34, 4.07, 10.71], "In30": [10.31, 1.39, 0.92], "O31": [10.08, 8.72, 9.91], "O32": [9.88, 5.52, 3.35], "O33": [4.06, 7.25, 4.03], "O34": [7.43, 10.21, 11.1], "O35": [3.57, 6.24, 9.24], "O36": [4.15, 3.54, 7.61], "O37": [9.22, 3.13, 7.48], "O38": [1.46, 9.63, 11.14], "O39": [9.12, 8.05, 2.35], "O40": [4.51, 4.63, 5.01], "O41": [9.61, 5.58, 9.62], "O43": [6.88, 3.51, 4.27], "O44": [8.72, -0.12, 7.93], "O45": [0.58, 1.69, 7.2], "O46": [2.87, 1.72, 1.32], "O47": [1.16, 6.45, 0.87], "O48": [3.88, 7.03, 1.16], "O49": [4.87, 9.68, 4.6], "O50": [6.61, 2.97, 6.87], "O51": [4.08, 10.97, 7.22], "O52": [1.93, 4.75, 3.3], "O53": [8.82, 2.04, 4.91], "O54": [3.5, -0.47, 2.44], "O55": [10.1, 10.33, 1.87], "O56": [2.8, 2.22, 5.45], "O58": [6.69, 0.32, 5.89], "O59": [6.62, 4.89, 9.73], "O60": [2.85, 0.91, 9.44], "O61": [5.9, 6.35, 7.39], "O62": [5.62, 7.35, 10.3], "O63": [3.91, 3.56, 10.6], "O64": [6.35, 8.94, 2.47], "O65": [2.44, 5.83, 6.58], "O66": [0.76, 7.05, 8.89], "O67": [6.78, 8.28, 5.62], "O68": [5.01, 4.46, 2.07], "O69": [5.84, 9.25, 8.28], "O71": [6.78, 6.39, 3.55], "O72": [4.58, 1.89, 3.53], "O73": [1.75, 10.44, 5.06], "O75": [7.73, 5.8, 11.78], "O76": [7.76, 0.23, 3.11], "O77": [0.16, 7.75, 5.95], "O78": [9.74, 10.32, 5.18], "O79": [3.3, 8.85, 9.05], "O80": [0.77, 9.81, 7.96], "O81": [11.54, 1.88, 3.05], "O82": [5.78, 1.13, 9.05], "O83": [4.78, 10.16, 0.28], "O84": [0.24, 4.1, 5.66], "O85": [1.31, 8.23, 3.2], "O86": [8.94, 7.77, 7.57], "O87": [9.14, 2.95, 1.88], "O88": [3.91, 8.13, 6.73], "O89": [8.78, 1.93, -0.56], "O90": [0.36, 3.56, 0.82], "Zn91": [0.13, 3.65, 7.6], "Zn92": [2.0, 2.37, -0.4], "Zn93": [9.57, 1.56, 8.54], "Zn94": [5.91, 4.44, 7.97], "Zn95": [7.65, 2.37, 2.93], "Zn96": [6.76, 1.11, 10.7], "Zn97": [2.82, 4.81, 8.23], "Zn98": [7.06, 1.13, 7.61], "Zn99": [11.15, 9.03, 4.35], "Zn100": [5.31, 8.42, 0.92], "Zn101": [10.31, 5.84, 5.23], "Zn102": [4.27, 2.36, 9.11], "Zn103": [3.02, 9.09, 4.12], "Zn104": [4.28, 6.4, 5.9], "Zn105": [9.83, 9.44, 6.91], "Al106": [-0.66, 7.18, -1.54]}}]}